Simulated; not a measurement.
{"formula": "HgCd3Te4", "space_group": "I-42m", "property": "point defect", "of": {"defect": "Li on Hg's site"}, "method": {"name": "HSE06 supercell at one k-point, with the atoms held where r²SCAN+rVV10 left them after a search in PBEsol, and corrected for its size", "program": "VASP 6.6.1, with our DFT code for the band gap and the permittivities, and pydefect 0.10.1 for the correction", "known_error": "Only two deep acceptors' levels were checked, which were 0.06 and 0.13 eV deeper than measured."}, "notes": ["Charges from +1 to −1 were calculated, in a supercell of 48 atoms whose images lie 12.2 Å apart. There, at one mean-value k-point, away from Γ, VASP relaxed eight defect structures with PBEsol, and then, with r²SCAN+rVV10, the best at each charge that the defect held. A relaxation stops, often at its first step in the second functional, once it is predicted to gain under 4 meV more in the first or 8 meV in the second, and that gain is counted. One that runs out of steps may have up to 50 meV left. The size correction (after Kumagai and Oba) uses a static permittivity of 12.9.", "A shallow level's depth isn't the hybrid's own, since the model takes its mass and permittivity from the study in r²SCAN.", "The remaining notes are on the crystal's structure and ground state.", "Without spin–orbit coupling, a narrow gap in r²SCAN+rVV10 of a compound of Sb, Te, Hg or Tl can be too wide as well as too narrow.", "With spin–orbit coupling a gap in r²SCAN+rVV10 is usually too narrow, so it needn't be nearer the real one than the gap without."], "caution": "Some of these results are doubtful; see the notes after them.", "values": {"host_band_gap_eV": 1.15, "stable_charges": [0, -1], "transition_levels": [{"charges": "0/-1", "above_valence_band_eV": 0.04, "below_conduction_band_eV": 1.11, "kind": "shallow acceptor"}]}, "structure": {"cell": {"a": 6.518, "c": 13.042}, "sites": [["Hg", "2a", 0, 0, 0], ["Cd", "2b", 0, 0, 0.5], ["Cd", "4d", 0, 0.5, 0.25], ["Te", "8i", 0.2494, 0.2494, 0.3747]], "relaxed_in": "r²SCAN+rVV10", "starting_structure": "a calculated one from the Alexandria database"}, "ground_state": {"method": "r²SCAN+rVV10", "program": "our DFT code", "energy_above_hull_meV_per_atom": 3, "magnetic_order": "none"}, "notes_on_the_results": {"notes": ["VASP then ran HSE06 on two of the defect's structures and on the perfect cell, with the atoms held. Those are the states that were stable in r²SCAN or might become so, and the hybrid hasn't tested any other charge. The valence-band top is the perfect cell's highest level, moved by r²SCAN's step from its k-point to the true top, and the gap of 1.1 eV is HSE06's by our DFT code. These values leave out spin–orbit coupling, which narrows the ground state's gap by 0.25 eV.", "As the Fermi level rises through the gap, the defect's charge goes from 0 to −1. (0/−1) is shallow: no deeper state of its hole was found, and a hydrogen-like model with a calculated band mass of 0.51 free-electron masses binds it by roughly 0.041 eV. No positive state was found to be stable in the gap.", "Counting from the valence-band top, the study from r²SCAN+rVV10's energies, in the same gap, has (0/−1) shallow, about 0.041 eV from the valence-band top by a hydrogen-like model.", "At a charge of −1, it has 4 Te at 2.73 Å, where Hg had 4 Te at 2.83 Å.", "In HSE06 some of the charge is in a band at a charge of 0, so that state is left out.", "These further numbers aren't settled. A state at a charge of 0 isn't counted, since some of the charge is in a band. If it is counted, then by HSE06's own states, at 0 and −1, (0/−1) lies 0.14 eV inside the valence band. The energy of so spread a hole depends on the cell. At its one k-point, the perfect crystal's highest filled level lies 0.36 eV below the valence-band top, and the hole gains up to 0.08 eV by exchange with itself.", "Places off the site weren't searched at a charge of −1, and so small an ion may lie lower at one. Only the nearest neighbours are listed, so longer bonds may be left out.", "Another form of this crystal is 1 meV per atom lower, so this one may be unstable to a distortion that this supercell can't hold."]}, "run_times": {"this_property": ["Our DFT code, r²SCAN single point, 2 runs (8 atoms): 5 s (32 k-points) and 15 s (147 k-points) on 4 vCPUs (Intel Xeon 6975P-C).", "Our DFT code, r²SCAN single point with band energies, 3 runs (8 atoms, 75 k-points): from 7 s (bands at 4 k-points) to 22 s (bands at 61 k-points) on 4 vCPUs (AMD EPYC), summing to 49 s.", "Our DFT code, HSE06 single point (8 atoms, 75 k-points): 80 s on 16 vCPUs (Intel Xeon).", "Our DFT code, r²SCAN DFPT Γ-point phonons, permittivity and Born charges with their ground state (8 atoms, 147 k-points, further k-points of its own for the field's response): 69 s on 16 vCPUs (AMD EPYC).", "pydefect, finite-size charge corrections, 8 runs: 2 to 3 s each on 4 vCPUs, summing to 17 s.", "Its runs, timed or not, include those on the perfect crystal, and the semilocal search for the defect's structures."]}}